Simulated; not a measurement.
{"formula": "La2MgVO6", "space_group": "R-3", "property": "electronic permittivity and Born charges", "method": {"name": "HSE06 perturbation theory, with the ions held, on the structure from r²SCAN+U (U = 1 eV on V), in its magnetic order", "program": "dft", "known_error": "In our tests of HSE06 on 15 magnetic insulators, beside four in which it gave no value or didn't finish, the electronic permittivity was typically 6% from the measured one, and no crystal's mean error was much over 10%, except in two compounds of Eu, whose values were 20 and 51% too high."}, "notes": ["The indices and the reflectance, at normal incidence, hold well below the gap and above the vibrations, and the polarisability is by Clausius and Mossotti's relation. A single permittivity is a mean over directions, and the single index and the reflectance follow from the mean electronic permittivity. The principal indices are listed lowest first, and the birefringence is their spread.", "Tensors have x along a and y in the plane of a and b, and a Born tensor is that of the atom at its site's listed position, with a row for each direction of the field.", "The remaining notes are on the crystal's structure and ground state.", "r²SCAN+U can choose the wrong magnetic order, or give one to a crystal that really has none.", "A U can give moments to a compound with one d electron that really has none, as it does the metal SrVO₃, and VO₂, whose ions really pair."], "caution": "Some of these results are doubtful; see the notes after them.", "values": {"electronic_permittivity": 4.71, "refractive_index": 2.17, "principal_refractive_indices": [2.145, 2.185, 2.185], "birefringence": 0.04, "reflectance_below_the_gap": 0.136, "electronic_polarisability_Å3_per_formula_unit": 15.7, "electronic_permittivity_tensor": [[4.77, 0, 0], [0, 4.77, 0], [0, 0, 4.6]], "born_charges_e": [{"site": "La", "mean": 4.25, "tensor": [[4.39, 0.22, 0], [-0.22, 4.39, 0], [0, 0, 3.97]]}, {"site": "Mg", "mean": 2.48, "tensor": [[2.5, -0.12, 0], [0.12, 2.5, 0], [0, 0, 2.44]]}, {"site": "V", "mean": 4.81, "tensor": [[4.95, -0.47, 0], [0.47, 4.95, 0], [0, 0, 4.52]]}, {"site": "O", "mean": -2.63, "tensor": [[-2.46, -0.25, 0.32], [-0.3, -2.95, 0.44], [0.28, 0.5, -2.48]]}]}, "structure": {"cell": {"a": 5.574, "c": 13.274}, "sites": [["La", "6c", 0, 0, 0.2503], ["Mg", "3a", 0, 0, 0], ["V", "3b", 0, 0, 0.5], ["O", "18f", 0.01, 0.4384, 0.2475]], "relaxed_in": "r²SCAN+U (U = 1 eV on V)", "starting_structure": "a calculated one from the Materials Project"}, "ground_state": {"method": "r²SCAN+U", "program": "dft", "energy_above_hull_meV_per_atom": 0, "magnetic_order": "ferromagnetic"}, "notes_on_the_results": {"notes": ["Where the gap without exact exchange is narrow or closed, as it is here, HSE06's electronic permittivity can be far off.", "The structure's stability wasn't tested in HSE06. In r²SCAN+U a vibration at Γ is imaginary, at 37i cm⁻¹."]}, "run_times": {"this_property": ["HSE06 single point (10 atoms, 4×4×4 k-mesh, spin-polarised): 68 s on 16 vCPUs (AMD EPYC).", "HSE06 DFPT permittivity and Born charges with their ground state (10 atoms, 4×4×4 k-mesh, further k-points of its own for the field's response, spin-polarised): 11 min on 16 vCPUs (Intel Xeon).", "Together these used 3.2 vCPU-hours."]}}